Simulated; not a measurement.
{"material": "amorphous Al₅₃Hf₂₁Sc₂₀Si₆ oxide", "family": "amorphous high-κ oxides", "design": {"base": "Al", "second": "Hf", "second_percent": 21, "third": "Si", "third_percent": 6, "fourth": "Sc", "fourth_percent": 20, "nitrogen": 0}, "nominal_atomic_percent": {"Al": 20.11, "Hf": 7.97, "O": 62.05, "Sc": 7.59, "Si": 2.28}, "method": "One cell of this glass, which learned potentials quenched from the melt and DFT then relaxed. One cell's values scatter about the glass's. Springs kept the hot anions from pairing. So fast a quench leaves more disorder than a real glass has, and the composition may really crystallise or unmix. VASP then calculated the cells in r²SCAN+rVV10 at one k-point, without spin. A cell counts as relaxed if no force is over 0.15 eV/Å. A learned potential proposes how the ions follow a strain or a field, and directions in which it slides are pinned. That can leave one cell's modulus a fifth too high. The moduli are Voigt's averages, an upper bound. Neighbours are counted within 1.32 times the cation's usual distance to its three nearest anions, and their means are over the cations. The mean bond length averages each kind of bond's median. The formation energy is from the elements' crystals and molecules, whose runs had their own cutoff and k-meshes, with no correction. The electrons' responses are plain r²SCAN's. The spectrum is of independent electrons on a finer mesh, with the empty bands raised by HSE06's shift. Tauc's line is fitted where α is 30,000 to 200,000 per cm, and no gap is given where it ends well below the cells' lowest transitions. The index is at 633 nm, from ε∞ in a finite field, with that spectrum's dispersion.", "check_against_measurements": {"summary": "Against measurements on dense films and bulk glasses of oxides and oxynitrides, this method's mean error, and its root-mean-square error in a change, were: density 1% low and 5% (45 cases); Young's modulus 18% low and 21% (29 cases); index 1% high and 3% (34 cases); dielectric constant κ 3% low and 37% (76 cases); Tauc gap 13% low and 23% (31 cases, and 1 with no value). Over amorphous materials of all sorts, they were 1% high and 2% for 50 bond lengths, and 1% high and 13% for 53 coordination numbers. No formation energy or thermal conductivity was compared.", "properties": {"density": {"bar": "met", "least_change_taken_as_resolved": "12%"}, "Young's modulus": {"bar": "missed, with an error in a change of 21% (23% among films), against a bar of 11% and 64% for predicting no change", "least_change_taken_as_resolved": "26%"}, "refractive index": {"bar": "missed, with an error in a change of 4.1% among films, against a bar of 3.5% and 19% for predicting no change", "least_change_taken_as_resolved": "7%"}, "dielectric constant κ": {"bar": "missed, with an error in a change of 37% (45% among films), against a bar of 15% and 90% for predicting no change", "least_change_taken_as_resolved": "57%"}, "Tauc gap": {"bar": "missed, with an error in a change of 23%, against a bar of 9% and 39% for predicting no change", "least_change_taken_as_resolved": "26%"}, "mean bond length": {"bar": "missed, with an error in a change of 2.7% among films, against a bar of 2% and 22% for predicting no change", "least_change_taken_as_resolved": "4%"}, "mean coordination number": {"bar": "missed, with an error in a change of 13% (15% among films), against a bar of 10% and 69% for predicting no change", "least_change_taken_as_resolved": "17%"}}}, "atoms_in_the_cell": {"Al": 21, "Hf": 8, "O": 64, "Sc": 7, "Si": 3}, "density_g_per_cm3": 4.891, "youngs_modulus_gpa": 147.941, "mean_coordination": 5.385, "mean_bond_length_angstrom": 1.946, "formation_energy_ev_per_atom": -3.418, "bulk_modulus_gpa": 124.406, "shear_modulus_gpa": 56.822, "failures": [], "structure_from_the_learned_potential": {"cubic_cell_side_angstrom": 10.515, "positions_angstrom": {"Al": [[0.727, 7.577, 6.896], [7.349, 9.322, 4.518], [0.55, 9.09, 10.412], [9.742, 7.122, 1.334], [10.361, 10.272, 5.777], [1.857, 1.489, 1.479], [8.425, 6.347, 5.857], [5.585, 6.322, 7.717], [4.829, 2.115, 0.63], [4.912, 7.586, 10.383], [9.254, 3.159, 0.706], [1.918, 6.852, 9.632], [7.444, 6.35, 0.224], [4.992, 0.066, 5.293], [2.462, 10.382, 4.131], [4.018, 4.71, 9.792], [7.245, 1.657, 10.186], [9.3, 4.932, 2.945], [3.059, 10.152, 10.196], [1.314, 3.563, 8.524], [1.027, 7.648, 3.893]], "Hf": [[3.971, 7.757, 5.02], [2.301, 0.477, 7.104], [8.135, 4.103, 8.44], [4.832, 2.743, 7.637], [10.07, 1.11, 9.064], [6.798, 6.887, 3.144], [7.697, 0.984, 6.619], [7.361, 1.969, 3.224]], "O": [[2.56, 8.572, 3.608], [7.696, 3.513, 10.353], [1.903, 5.025, 2.075], [4.744, 4.065, 6.062], [6.854, 5.97, 6.594], [6.398, 1.659, 1.426], [6.825, 3.079, 7.174], [3.446, 1.039, 0.841], [0.435, 7.227, 0.075], [2.361, 2.637, 2.988], [8.661, 10.084, 5.477], [1.258, 0.724, 5.208], [3.986, 0.798, 3.978], [5.474, 4.843, 8.729], [10.14, 9.061, 1.571], [10.04, 4.856, 1.046], [3.604, 0.094, 8.548], [7.909, 7.646, 4.709], [8.358, 7.914, 0.244], [8.659, 3.3, 2.404], [3.615, 6.435, 10.053], [8.048, 5.317, 4.239], [3.382, 9.725, 5.785], [9.036, 1.385, 0.355], [7.363, 9.629, 7.621], [9.002, 4.622, 6.578], [5.904, 7.69, 8.85], [0.864, 9.353, 6.93], [1.633, 4.856, 9.923], [8.12, 1.628, 8.558], [3.182, 3.873, 8.373], [7.015, 10.332, 10.153], [1.108, 3.97, 6.815], [4.568, 9.254, 0.006], [5.942, 6.747, 1.02], [4.196, 3.707, 0.643], [9.812, 9.581, 9.232], [1.265, 0.305, 2.701], [0.805, 2.814, 0.886], [8.079, 5.969, 9.159], [5.88, 3.164, 3.846], [5.513, 1.863, 9.479], [10.407, 6.671, 2.955], [7.095, 8.867, 2.723], [0.04, 9.145, 4.165], [3.385, 1.981, 6.348], [1.588, 6.971, 5.42], [8.228, 6.059, 1.833], [0.182, 4.086, 3.912], [5.586, 0.811, 6.879], [8.257, 2.476, 5.086], [10.025, 3.377, 9.091], [2.138, 8.657, 9.747], [6.622, 0.522, 4.548], [2.737, 4.564, 4.56], [1.63, 6.541, 7.943], [5.618, 8.894, 5.1], [9.885, 1.222, 6.888], [4.139, 6.72, 6.731], [8.956, 0.404, 2.851], [1.217, 0.258, 0.116], [9.481, 7.351, 6.944], [1.415, 1.755, 8.462], [5.021, 6.544, 3.862]], "Sc": [[5.646, 9.987, 8.748], [10.12, 3.177, 5.766], [8.361, 8.223, 8.558], [3.963, 2.823, 4.477], [2.714, 5.166, 6.538], [8.02, 9.764, 1.152], [6.753, 4.142, 5.451]], "Si": [[1.744, 4.083, 3.402], [10.329, 10.094, 2.847], [1.07, 4.432, 0.836]]}}, "structure_relaxed_by_dft": {"cubic_cell_side_angstrom": 10.508, "positions_angstrom": {"Al": [[0.729, 7.564, 6.889], [7.343, 9.306, 4.525], [0.547, 9.085, 10.397], [9.736, 7.099, 1.321], [10.353, 10.26, 5.775], [1.85, 1.496, 1.481], [8.424, 6.338, 5.865], [5.579, 6.314, 7.718], [4.828, 2.104, 0.643], [4.9, 7.594, 10.385], [9.253, 3.167, 0.691], [1.925, 6.855, 9.617], [7.428, 6.352, 0.228], [4.988, 0.064, 5.287], [2.457, 10.37, 4.122], [4.018, 4.703, 9.791], [7.246, 1.655, 10.178], [9.297, 4.931, 2.94], [3.047, 10.16, 10.183], [1.307, 3.563, 8.527], [1.026, 7.638, 3.882]], "Hf": [[3.966, 7.751, 5.024], [2.297, 0.476, 7.094], [8.111, 4.107, 8.426], [4.824, 2.73, 7.635], [10.063, 1.112, 9.062], [6.799, 6.871, 3.147], [7.686, 0.988, 6.61], [7.379, 1.964, 3.226]], "O": [[2.558, 8.56, 3.602], [7.687, 3.506, 10.34], [1.911, 5.033, 2.072], [4.731, 4.06, 6.064], [6.861, 5.949, 6.614], [6.402, 1.637, 1.423], [6.815, 3.072, 7.156], [3.435, 1.042, 0.838], [0.446, 7.223, 0.07], [2.35, 2.634, 2.977], [8.661, 10.087, 5.459], [1.251, 0.727, 5.199], [3.98, 0.793, 3.972], [5.473, 4.828, 8.723], [10.136, 9.053, 1.563], [10.035, 4.872, 1.042], [3.608, 0.131, 8.544], [7.896, 7.633, 4.728], [8.354, 7.907, 0.244], [8.661, 3.3, 2.396], [3.616, 6.43, 10.045], [8.043, 5.311, 4.234], [3.378, 9.719, 5.781], [9.024, 1.387, 0.353], [7.347, 9.624, 7.599], [8.997, 4.613, 6.575], [5.899, 7.684, 8.853], [0.868, 9.341, 6.926], [1.636, 4.856, 9.906], [8.107, 1.63, 8.549], [3.181, 3.858, 8.376], [7.026, 10.316, 10.131], [1.105, 3.963, 6.814], [4.558, 9.265, 0.005], [5.931, 6.763, 1.031], [4.193, 3.696, 0.647], [9.799, 9.574, 9.219], [1.268, 0.302, 2.693], [0.796, 2.822, 0.89], [8.07, 5.965, 9.162], [5.884, 3.147, 3.852], [5.516, 1.856, 9.481], [10.392, 6.664, 2.951], [7.112, 8.855, 2.734], [0.048, 9.137, 4.161], [3.378, 1.979, 6.335], [1.582, 6.96, 5.41], [8.211, 6.048, 1.83], [0.181, 4.089, 3.905], [5.574, 0.818, 6.87], [8.262, 2.478, 5.074], [10.014, 3.372, 9.1], [2.137, 8.665, 9.72], [6.617, 0.517, 4.548], [2.733, 4.557, 4.561], [1.638, 6.531, 7.932], [5.614, 8.886, 5.108], [9.874, 1.214, 6.893], [4.141, 6.71, 6.734], [8.953, 0.413, 2.841], [1.202, 0.271, 0.105], [9.476, 7.342, 6.949], [1.412, 1.759, 8.455], [5.021, 6.534, 3.882]], "Sc": [[5.636, 9.99, 8.739], [10.121, 3.162, 5.755], [8.346, 8.223, 8.556], [3.964, 2.819, 4.471], [2.719, 5.147, 6.538], [8.008, 9.76, 1.153], [6.738, 4.147, 5.44]], "Si": [[1.744, 4.086, 3.396], [10.324, 10.084, 2.839], [1.075, 4.442, 0.83]]}}, "run_times": ["melt and quench on the learned potential PET-MAD-S 1.6 (with VASP's single points, to correct its pressure), 6 runs (100 to 103 atoms): 4,283 to 8,018 s each on 4 vCPUs (AMD EPYC).", "r²SCAN+rVV10 relaxation in VASP, 6 runs (100 to 103 atoms): 247 to 850 s each on 16 vCPUs (AMD EPYC, Intel Xeon).", "r²SCAN response to a field in VASP, 4 runs (100 to 103 atoms): 814 to 1,452 s each on 16 vCPUs (AMD EPYC).", "r²SCAN+rVV10 force constants in VASP, 4 runs (100 to 103 atoms): 449 to 713 s each on 16 vCPUs (AMD EPYC).", "r²SCAN+rVV10 elastic constants in VASP, 6 runs (100 to 103 atoms): 643 to 1,101 s each on 16 vCPUs (AMD EPYC).", "HSE06 levels in VASP, 4 runs (100 to 103 atoms): 94 to 320 s each on 16 vCPUs (AMD EPYC, Intel Xeon).", "r²SCAN optical spectrum in VASP, 4 runs (100 to 103 atoms): 450 to 821 s each on 16 vCPUs (AMD EPYC, Intel Xeon)."]}